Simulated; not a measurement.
{"formula": "HfMnRu2", "space_group": "P4/mmm", "property": "relaxed structure and formation energy", "method": {"name": "r²SCAN", "program": "dft", "known_error": "On magnetic metals in our tests, it missed measured formation enthalpies by 0.08 eV per atom and volumes by 2% on average. Its competing phases and elements may have used any of our builds. Put on one zero, their energies agreed within 0.13 meV per atom in nine of ten, but about one magnetic run in fifty ended in another state."}, "notes": ["A learned potential took the relaxation's first steps, and DFT finished it. No distortion of lower symmetry was looked for, except any that an order of spins or orbitals brings, so the crystal may be unstable against one.", "The values with spin–orbit coupling rest on a further run, with no atom moved and the spins started along c. All the others leave it out.", "The hull is built from a list of measured and predicted phases of these elements, in the same method. Most of those were relaxed by a learned potential and then loosely by DFT, which in a few left the potential's cell as it was.", "In our tests the cohesive energies of 22 transition metals missed by 0.4 eV per atom on average, and a compound carries its elements' errors in proportion.", "The states at the Fermi level are averaged over about 0.1 eV.", "The formation energy is relative to hcp Hf, antiferromagnetic δ-Mn (lower in r²SCAN than its usual form) and hcp Ru.", "Our list of phases has no other structure of this formula, so none was compared.", "r²SCAN can give a metal moments that are too large, or that the real one lacks, and can choose the wrong order."], "values": {"formation_energy_eV_per_atom": -0.477, "energy_above_hull_meV_per_atom": 16, "cohesive_energy_eV_per_atom": 6.02, "band_gap_eV": 0.0, "states_at_fermi_level_per_eV_per_atom": 0.45, "unenhanced_sommerfeld_coefficient_mJ_per_K2_per_mol_of_atoms": 1.06, "density_g_per_cm3": 11.87, "volume_Å3_per_atom": 15.24, "magnetic_order": "ferromagnetic", "kind_of_order_is_decided_in_this_method": true, "net_moment_μB_per_formula_unit": 3.42, "formation_energy_with_spin_orbit_eV_per_atom": -0.481, "band_gap_with_spin_orbit_eV": 0.0, "states_at_fermi_level_with_spin_orbit_per_eV_per_atom": 0.45, "dimensions_of_bonding": 3, "is_polar": false, "nearest_neighbours_Å": {"Hf–Ru": 2.71, "Mn–Ru": 2.71}, "neighbours": {"Hf": "8 Ru at 2.71 Å, 4 Mn at 3.09 Å and 2 Hf at 3.18 Å", "Mn": "8 Ru at 2.71 Å, 4 Hf at 3.09 Å and 2 Mn at 3.18 Å", "Ru": "4 Hf at 2.71 Å, 4 Mn at 2.71 Å and 6 Ru (4 at 3.09 and 2 at 3.18 Å)"}, "lowest_mixture_of_other_formulas": [{"formula": "HfRu", "space_group": "Pm-3m", "share_of_atoms": 0.5, "formation_energy_eV_per_atom": -0.864, "structure_is_from": "the Materials Project"}, {"formula": "MnRu", "space_group": "Pm-3m", "share_of_atoms": 0.5, "formation_energy_eV_per_atom": -0.122, "structure_is_by_analogy": true}], "energy_above_that_mixture_meV_per_atom": 16}, "structure": {"cell": {"a": 4.376, "c": 3.182}, "sites": [["Hf", "1a", 0, 0, 0], ["Mn", "1c", 0.5, 0.5, 0], ["Ru", "2e", 0, 0.5, 0.5]], "relaxed_in": "r²SCAN", "before_relaxation": {"source": "a calculated one from the Alexandria database", "space_group": "P4/mmm", "cell": {"a": 4.388, "c": 3.192}, "sites": [["Hf", "1a", 0, 0, 0], ["Mn", "1c", 0.5, 0.5, 0], ["Ru", "2e", 0, 0.5, 0.5]]}}, "run_times": {"relaxation_and_ground_state": ["The learned potential PET-OMat, first guess at the structure, which DFT may not use (4 atoms): 9 s on 4 vCPUs (AMD EPYC).", "r²SCAN single point, 12 runs (spin-polarised): from 8 s (4 atoms, 144 k-points) to 48 s (16 atoms, 196 k-points, light settings) on 4 vCPUs (AMD EPYC), summing to 3.6 min.", "r²SCAN single point, 5 runs (spin-polarised): from 12 s (16 atoms, 200 k-points, light settings) to 74 s (16 atoms, 864 k-points) on 16 vCPUs (AMD EPYC), summing to 2.4 min.", "r²SCAN relaxation (4 atoms, 576 k-points, spin-polarised, 5 steps): 19 s on 4 vCPUs (AMD EPYC).", "r²SCAN relaxation, 4 runs (spin-polarised, 4 steps): from 14 s (8 atoms, 288 k-points) to 1.7 min (16 atoms, 864 k-points) on 16 vCPUs (AMD EPYC), summing to 2.5 min.", "r²SCAN single point with band energies (4 atoms, 3,456 k-points, bands at 328 k-points, spin-polarised): 15 s on 16 vCPUs (AMD EPYC).", "r²SCAN single point with density of states (4 atoms, 2,662 k-points, spin-polarised): 12 s on 16 vCPUs (AMD EPYC).", "r²SCAN+SOC single point with density of states (4 atoms, 2,662 k-points): 22 s on 16 vCPUs (AMD EPYC).", "Together these used 1.8 vCPU-hours."]}}